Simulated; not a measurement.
{"formula": "LaAu3Si", "space_group": "I4mm", "property": "Mössbauer parameters", "of": {"nucleus": "197Au"}, "method": {"name": "r²SCAN", "program": "dft", "known_error": "Those of linear gold(I) were 11 to 38% too small, and those of square-planar gold(III) up to 1.9 mm/s off, most of all where the measured one is near zero."}, "notes": ["Spin–orbit coupling is left out, which can move the gradients at and beside Au. In our tests it moved some heavy elements' by next to nothing, and Bi's in Bi₂Se₃ by over half.", "The line was fitted to shifts from −1.47 to +2.45 mm/s, so one outside that range may be further off."], "values": {"sites": {"Au1": {"isomer_shift_mm_per_s": null, "quadrupole_splitting_mm_per_s": -1.59, "Vzz_1e21_V_per_m2": -15.0, "asymmetry": 0, "Vzz_axis": "along c (towards a neighbouring Si)"}, "Au2": {"isomer_shift_mm_per_s": null, "quadrupole_splitting_mm_per_s": -1.38, "Vzz_1e21_V_per_m2": -12.8, "asymmetry": 0.33, "Vzz_axis": "at right angles to c"}}}, "structure": {"cell": {"a": 4.522, "c": 10.258}, "sites": [["La", "2a", 0, 0, 0], ["Au", "2a", 0, 0, 0.4076], ["Au", "4b", 0, 0.5, 0.2385], ["Si", "2a", 0, 0, 0.6395]], "relaxed_in": "r²SCAN", "starting_structure": "a calculated one from the Alexandria database"}, "ground_state": {"method": "r²SCAN", "program": "dft", "energy_above_hull_meV_per_atom": 2, "magnetic_order": "none"}, "notes_on_the_results": {"notes": ["The parameters are for atoms at rest. Velocities are for the γ ray of 77.3 keV. The splitting has the sign of eQVzz, for the ground level's tabulated quadrupole moment Q of +547 mb (Stone, IAEA, INDC(NDS)-0833, 2021). A site's number counts its element's sites in the structure's order.", "At Au1 the isomer shift comes out as +4.25 mm/s.", "At Au2 the isomer shift comes out as +3.31 mm/s.", "By Löwdin's projections in the DFT code, Au1's d orbitals hold 9.63 electrons, and dxy + dx²−y² − (dxz + dyz)/2 − dz² is +0.05, with z along the axis of Vzz; Au2's d orbitals hold 9.62 electrons, and dxy + dx²−y² − (dxz + dyz)/2 − dz² is +0.07, with z along the axis of Vzz. These counts move charge from anions to cations, so they compare only between sites with like neighbours, and to about 0.03 electron. A positive imbalance makes Vzz more positive, but uneven p orbitals, which aren't counted, often outweigh it.", "The isomer shift is against a source in Pt, from the density at the nucleus by a straight line that is fitted to the measured shifts of 12 sites. It misses those by nearly a fifth of their range, so the shift isn't given as a value."]}, "run_times": {"this_property": ["r²SCAN single point with electric field gradients (5 atoms, 3,888 k-points): 1.7 min on 4 vCPUs (Intel Xeon).", "r²SCAN single point with electric field gradients on a coarser k-mesh as a check (5 atoms, 2,025 k-points): 23 s on 4 vCPUs (Intel Xeon).", "r²SCAN single point (5 atoms, 864 k-points): 19 s on 4 vCPUs (AMD EPYC).", "Together these used 9.6 vCPU-minutes."]}}